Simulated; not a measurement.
{"formula": "CaGeF6", "space_group": "R-3", "property": "lattice thermal conductivity", "of": {"temperature_K": 300}, "method": {"name": "the phonons' Boltzmann equation with three-phonon, four-phonon and isotope scattering, and wave-like tunnelling between branches, on forces from r²SCAN", "program": "The DFT code, phono3py 4.13 and FourPhonon 1.3, with our own scripts for the force constants", "known_error": "In our test of r²SCAN near 300 K on 7 crystals with such strongly damped phonons, it was typically a factor of 1.4 from the measured value, and mostly too low."}, "notes": ["The crystal is taken as perfectly ordered, and any mixing of its elements on one kind of site, as in a solid solution, would usually lower the conductivity, and greatly if their masses differ widely.", "The conductivity is a mean over directions, for the perfect lattice as it is at 0 K, whether or not that survives to this temperature.", "The force constants were fitted to the forces in 170 randomly displaced supercells, with Born charges found by perturbation theory with r²SCAN.", "The strongest bonds set the cubic forces' share, which says little of a loosely held atom.", "The carriers' medians are weighted by the heat that each mode carries, and that of the free path needn't be the product of the other two. These medians follow whichever modes still carry the heat, so more scattering can raise them.", "Branches are counted from the lowest at each wavevector.", "The phonons' mesh has 1,089 wavevectors, and a listed mode's share of the heat is that of all its equivalent wavevectors together. The modes nearest Γ also stand for the longer waves that the mesh misses, so their shares, and those of the lowest frequencies, depend on the mesh. The four-phonon rates are sampled at random, so the lifetime and share of a mode that is scattered mostly that way can be far off.", "Tunnelling between branches is in the conductivity, and is left out of the shares of the heat and of the medians.", "Wavevectors q are in the reciprocal axes of the conventional cell.", "The remaining notes are on the crystal's structure and ground state.", "The gap of a halide in r²SCAN is typically 25 to 35% too narrow, by our tests."], "caution": "Some of these results are doubtful; see the notes after them.", "values": {"conductivity_W_per_m_K": 1.7, "conductivity_by_axis_W_per_m_K": {"a": 1.5, "b": 1.5, "c": 2.0}, "isotopically_pure_conductivity_W_per_m_K": 1.7, "conductivity_in_100_nm_grains_W_per_m_K": 1.5, "conductivity_by_axis_within_one_100_nm_grain_W_per_m_K": {"a": 1.4, "b": 1.4, "c": 1.8}, "frequency_below_which_heat_is_carried_in_100_nm_grains_cm-1": {"50%": 50, "90%": 351}, "percent_of_heat_by_the_lowest_three_branches_in_100_nm_grains": 58, "lattice_thermal_diffusivity_mm2_per_s": 0.73, "isochoric_heat_capacity_MJ_per_m3_K": 2.34, "heat_carriers": {"median_free_path_nm": 5.4, "median_speed_km_per_s": 2.2, "median_lifetime_ps": 2.5, "percent_of_heat_capacity_that_carries_half_the_heat": 1.6}, "frequency_below_which_heat_is_carried_cm-1": {"50%": 43, "90%": 343}, "percent_of_heat_by_frequency_cm-1": {"0 to 50": 56, "50 to 100": 8, "100 to 150": 4, "150 to 200": 6, "200 to 250": 9, "250 to 300": 2, "300 to 350": 4, "350 to 400": 5, "over 400": 4}, "percent_of_heat_by_branch": {"1": 32, "2": 22, "3": 10, "4": 1, "5": 3, "6": 2, "7 to 24": 31}, "modes_that_carry_the_most_heat": [{"branch": 1, "at": "q = (1/11, 0, 0)", "equivalent_wavevectors": 6, "frequency_cm-1": 12, "speed_km_per_s": 2.8, "lifetime_ps": 33, "percent_of_heat": 6.2}, {"branch": 2, "at": "q = (1/11, 0, 0)", "equivalent_wavevectors": 6, "frequency_cm-1": 18, "speed_km_per_s": 3.7, "lifetime_ps": 12, "percent_of_heat": 3.8}, {"branch": 2, "at": "q = (0, 1/11, 1/3)", "equivalent_wavevectors": 6, "frequency_cm-1": 23, "speed_km_per_s": 3.5, "lifetime_ps": 12, "percent_of_heat": 3.5}, {"branch": 3, "at": "q = (1/11, 0, 0)", "equivalent_wavevectors": 6, "frequency_cm-1": 26, "speed_km_per_s": 4.3, "lifetime_ps": 7.7, "percent_of_heat": 3.4}, {"branch": 1, "at": "q = (0, 1/11, 1/3)", "equivalent_wavevectors": 6, "frequency_cm-1": 16, "speed_km_per_s": 2.3, "lifetime_ps": 21, "percent_of_heat": 2.8}, {"branch": 1, "at": "q = (1/11, 1/11, 0)", "equivalent_wavevectors": 6, "frequency_cm-1": 18, "speed_km_per_s": 2.1, "lifetime_ps": 24, "percent_of_heat": 2.1}, {"branch": 1, "at": "q = (2/11, −1/11, 1/3)", "equivalent_wavevectors": 6, "frequency_cm-1": 23, "speed_km_per_s": 2.7, "lifetime_ps": 14, "percent_of_heat": 2.0}, {"branch": 3, "at": "q = (0, 0, 1/3)", "equivalent_wavevectors": 2, "frequency_cm-1": 31, "speed_km_per_s": 3.7, "lifetime_ps": 11, "percent_of_heat": 1.7}], "heat_capacity_weighted_anharmonic_linewidth_percent_of_frequency": 6.0, "that_linewidth_without_four_phonon_scattering_percent": 2.9, "cubic_forces_at_classical_thermal_displacements_percent_of_harmonic": 17, "four_phonon_percent_of_heat_carrying_phonons_scattering": 34, "tunnelling_percent_of_conductivity": 22}, "structure": {"cell": {"a": 5.293, "c": 14.172}, "sites": [["Ca", "3a", 0, 0, 0], ["Ge", "3b", 0, 0, 0.5], ["F", "18f", 0.0433, 0.4044, 0.2402]], "relaxed_in": "r²SCAN", "starting_structure": "a calculated one, made by putting other elements into a structure from the Materials Project or the Crystallography Open Database and relaxing it with the learned potential PET-OMat"}, "ground_state": {"method": "r²SCAN", "program": "dft", "energy_above_hull_meV_per_atom": 0, "magnetic_order": "none"}, "notes_on_the_results": {"notes": ["The conductivity would be 62% higher without four-phonon scattering, and unchanged in the relaxation-time approximation.", "Our own correction for the longest sound waves, which phono3py's mesh samples poorly, gives 9% of the conductivity.", "The grains' walls are taken to scatter every phonon. The conductivity in grains includes 0.37 W/(m K) of tunnelling, which was calculated again with the walls' scattering added to the modes' widths. The values by axis within one grain include tunnelling.", "Tunnelling isn't calculated again for the mean values without four-phonon scattering and with one isotope of each element, but is held at 0.37 W/(m K).", "By the fitted force constants, the lowest optical mode at Γ is 97 cm⁻¹, with 100% of its kinetic energy on F; and the lowest mode of the waves that double the cell, at q = (0, 1/2, 1), is 40 cm⁻¹, moving the atoms mostly perpendicular to c, with 47% of its kinetic energy on F, 35% on Ge and 18% on Ca. A mode can be low because its atoms are heavy, so these shares needn't show which atom is held most loosely.", "At 300 K its phonons are strongly damped. Heat then also shifts their frequencies, which is left out, and can change the value by a third or more.", "A separate calculation of its harmonic spectrum, by frozen waves, found no imaginary mode at its own wavevectors."]}, "run_times": {"this_property": ["Drawing of randomly displaced supercells: 1 s on 4 vCPUs (AMD EPYC).", "r²SCAN single point, 174 runs: from 5 s (24 atoms, 12 k-points) to 33 s (40 atoms, 12 k-points) on 4 vCPUs (AMD EPYC), summing to 33 min.", "r²SCAN DFPT permittivity and Born charges with their ground state (8 atoms, 98 k-points, further k-points of its own for the field's response): 8 s on 16 vCPUs (AMD EPYC).", "phono3py and FourPhonon, phonon Boltzmann transport with three-phonon scattering and randomly sampled four-phonon processes, after a fit of force constants to given forces (8 atoms, 1,089 three-phonon q-points): 4.5 min on 16 vCPUs (AMD EPYC).", "Together these used 3.4 vCPU-hours."]}}